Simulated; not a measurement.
{"film": "amorphous Ga–Zn oxide (Ga:Zn = 5:1)", "defect": "one added H", "method": "Plane-wave PAW DFT in VASP 6.6.1, with the potentials In_d, Ga_d_GW, Zn, O and H, at 450 eV, in a periodic amorphous cell of about 72 metal atoms, made self-consistent at the one k-point (¼, ¼, ¼). Each run begins with a rough one in PBEsol, which in a charged cell gives a BRMIX warning, as it starts from neutral atoms. Every run is a single point at a structure that r²SCAN relaxed in our DFT code, in a cell that a learned potential had quenched. A defect's structure is a minimum from a search about one site. It needn't be the lowest there, nor its charge the stable one. The cell has one defect for about 100 O, and a uniform background cancels any charge. Its O are matched to the perfect film's by the least movement, which also names any vacant site, and a distance from the defect is from the nearest of that site and its H. r²SCAN and LAK are meta-GGAs, and HSE06 is a screened hybrid. A shift is a core electron's binding energy, as XPS sees it, less its element's mean in the perfect cell. An initial-state shift has no hole, and is that of the depth of r²SCAN's 1s level, for the metals too. A shift with the hole comes from the cost in total energy of taking an electron from one atom's O 1s, In 3d, Ga 2p or Zn 2p shell and out of the cell, while the valence electrons relax, without spin, and the atoms and the other core electrons are held. That cost less the 1s level's depth is set against its mean over eight O, or two atoms of that metal, drawn at random from the perfect cell, and the difference is added to the initial-state shift. A defect's cell is aligned with the perfect one on the levels of the half of the atoms that lie furthest from the defect. The atoms described are any hydroxyl's O, the nearest metal to any H on metal and, where electrons are trapped, the nearby metal or pair of metals whose spheres gain most s electrons in r²SCAN. Beside an H, those must also match the metals that hold the electrons in our DFT code. If that leaves no O or no metal, the most changed one is added, which is that within 4 Å whose 1s level the defect moves most, up or down. In, Ga and Zn count as bonded to O within 2.65, 2.35 and 2.5 Å, and to H within 2.45, 2.2 and 2.25, and H to O within 1.3.", "film's_making": "The film is modelled by 8 cubic, periodic and stoichiometric cells of 174 atoms, with no surface and no hydrogen of their own. A learned potential cooled each from a melt, at 10 K/ps from 1,900 to 700 K, at no pressure. r²SCAN relaxed the cells to zero pressure, though a cube keeps a shear stress of about 1 GPa, and aged them: it put a vacancy (neutral, and +2) or a proton at each O, or a hydride beside each metal atom, relaxed, undid that and relaxed again, and kept any form that was over 0.04 eV lower with no O–O or metal–metal bond. A wider search can still find lower ones. A sputtered or ALD film isn't made so, and its structure may differ.", "known_errors": "An initial-state shift can have the wrong sign beside a defect: in our first 450 or so defects, r²SCAN's hole added 0.4 to 1.0 eV at a hydroxyl, and took 0.3 to 1.0 eV from a metal with trapped electrons, 0.2 ± 0.1 from a hydride's metal and 0.1 ± 0.2 from an O beside a vacancy. Beside a charged defect that was alone, with no free carriers, the shifts would be roughly 0.2 eV higher for each positive charge and lower for each negative one, which can be 100% of them, and that isn't added. The few drawn atoms leave the zero of the shifts with a hole unsure by about 0.04 eV, or 8% of a shift of 0.5 eV. In five defects' cells, a cutoff of 600 eV or four k-points moved r²SCAN's shifts by at most 0.01 eV, or 2% of their mean size. Between gases, such shifts were within about 5% of those of PySCF with all electrons, though each metal had only two or three gases. No larger cell was tried, and no second code has repeated a film.", "lab_check": "Against hydroxyls' measured O 1s shifts in eight crystalline hydroxides and oxyhydroxides, r²SCAN's were 14% (0.16 eV) off on average, mostly too small, which passes our bar of 25%. LAK's and HSE06's were 12% off. In amorphous InGaZnO₄, ZnGa₂O₄ and ZnAl₂O₄, seven separations of O 1s from a metal's line, less the same in that metal's own oxide, were 92% (0.23 eV) off in r²SCAN, which misses that bar, though the sources themselves scatter by 0.1 to 0.3 eV. The shifts of metal–metal bonds in GaSe and InSe had the right sign and were 33% too small, but are too few for a test. No shift at a vacancy or a hydride was checked.", "series": "XPS shifts: added H atoms in amorphous Ga–Zn oxide (Ga:Zn = 5:1)", "cell": {"name": "cell 5, site 145", "atoms_with_no_defect": "Ga60 Zn12 O102", "side_Å": 12.83, "film's_density_g/cm³": 5.2}, "charge": "−1", "hydrogen_is": "a hydroxyl", "atoms_within_4_Å_of_the_defect_or_described_below,_by_their_numbers_in_this_cell,_xyz_in_Å": "H 174: 0.00 0.00 0.00; O 145: 0.74 0.59 -0.23; O 149: -0.52 -1.32 1.87; Ga 54: 2.38 -0.46 0.28; Ga 37: 0.73 2.26 0.89; O 155: -1.68 -1.85 -0.71; Ga 22: -1.56 0.27 2.10; O 168: -0.29 1.55 2.22; O 75: -2.81 0.36 0.79; O 161: 1.94 -2.25 0.19; O 134: 0.98 -1.65 -2.34; O 86: 2.14 -0.16 2.13; Ga 44: -0.55 2.29 -2.03; O 125: -0.05 3.14 -0.50; Ga 5: -1.46 -2.68 0.99; Ga 28: -0.81 -2.16 -2.30; Ga 11: 0.91 -1.24 3.07; O 78: 0.30 1.29 -3.39; Ga 18: -3.50 -1.17 -0.21; Ga 19: 1.45 -0.22 -3.46; O 108: -1.53 -0.79 -3.40; O 113: -2.31 1.88 -2.40; Ga 15: 3.61 0.90 -1.28; Ga 6: 2.13 -3.01 -1.48", "about_this_form": ["Its H is bonded as at charge +1, and metals nearby trap the two further electrons. Except in Ga-rich films with no In, such forms nearly always lie over their site's form at +1 in HSE06, even with the Fermi level at the conduction edge.", "The film doesn't go back once this defect is undone, so its changes include a lasting rearrangement."], "atoms": [{"line": "O 1s of atom 145", "is": "a hydroxyl's O", "neighbours_(and_how_many_O_each_metal_has)": "Ga at 2.01 Å (4 O), Ga at 2.01 Å (3 O); H at 0.970 Å", "from_the_defect_Å": 0.97, "in_the_perfect_film": "Ga at 1.84 Å (4 O), Ga at 1.98 Å (5 O), Ga at 2.00 Å (5 O)", "moved_from_there_Å": 0.5, "initial-state_shift_in_r²SCAN_eV": 0.91, "of_which_the_change_from_the_perfect_film_eV": 0.8, "shift_with_the_hole_eV": {"r²SCAN": 1.38, "LAK": 1.51, "HSE06": 1.39}}, {"line": "Ga 2p of atom 54", "is": "a metal with a share of the trapped electrons", "neighbours": "O at 1.85, 1.89 and 2.01 Å; nearest metal Ga at 2.41 Å", "from_the_defect_Å": 2.44, "in_the_perfect_film": "O at 1.84, 1.85, 1.91 and 2.02 Å; nearest metal Ga at 2.73 Å", "moved_from_there_Å": 1.13, "s_electrons_gained_in_r²SCAN": 0.15, "initial-state_shift_in_r²SCAN_eV": 0.08, "of_which_the_change_from_the_perfect_film_eV": -0.28, "shift_with_the_hole_eV": {"r²SCAN": -0.26, "LAK": -0.31, "HSE06": -0.29}}, {"line": "Ga 2p of atom 15", "is": "a metal with a share of the trapped electrons", "neighbours": "O at 1.86, 1.87 and 1.94 Å; nearest metal Ga at 2.41 Å", "from_the_defect_Å": 3.94, "in_the_perfect_film": "O at 1.81, 1.83, 1.83 and 1.87 Å; nearest metal Zn at 3.03 Å", "moved_from_there_Å": 0.3, "s_electrons_gained_in_r²SCAN": 0.09, "initial-state_shift_in_r²SCAN_eV": -0.01, "of_which_the_change_from_the_perfect_film_eV": 0.16, "shift_with_the_hole_eV": {"r²SCAN": -0.32, "LAK": -0.41, "HSE06": -0.35}}], "other_atoms_within_4_Å": {"columns": "the atom (and its neighbours), its distance from the defect in Å, its initial-state shift in r²SCAN, and the change in that from the perfect film, in eV", "rows": ["O 149 (Ga3) 2.35 0.67 -0.10", "Ga 37 (4 O, was 5 O) 2.54 0.35 0.23", "O 155 (Ga3) 2.60 0.44 0.20", "Ga 22 (4 O) 2.63 0.18 0.14", "O 168 (Ga2Zn) 2.72 0.00 0.21", "O 75 (Ga3) 2.94 0.38 0.21", "O 161 (Ga2Zn) 2.98 -0.20 -0.09", "O 134 (Ga3) 3.02 0.15 -0.36", "O 86 (Ga3) 3.03 0.10 0.20", "Ga 44 (4 O, was 5 O) 3.11 0.46 0.22", "O 125 (Ga3, was Ga3Zn) 3.18 0.10 0.22", "Ga 5 (4 O) 3.20 0.26 0.10", "Ga 28 (4 O) 3.26 0.22 -0.01", "Ga 11 (4 O) 3.44 0.18 -0.07", "O 78 (Ga3) 3.64 0.73 0.41", "Ga 18 (6 O) 3.69 0.10 0.22", "Ga 19 (4 O) 3.76 0.28 0.01", "O 108 (Ga3) 3.81 0.43 0.07", "O 113 (Ga2Zn) 3.83 0.36 0.22", "Ga 6 (5 O) 3.97 0.19 -0.04"]}, "initial-state_shifts_in_r²SCAN_of_the_cell's_101_O_other_than_a_hydroxyl's": {"mean_change_from_the_perfect_film_of_the_11_within_4_Å_eV": 0.11, "greatest_eV": {"here": 0.73, "at_the_same_sites_in_the_perfect_film": 0.77}, "number_over_+0.8_eV": {"here": 0, "at_the_same_sites_in_the_perfect_film": 0}}, "rough_addition_to_the_shifts_beside_the_defect_if_it_were_alone,_with_no_background_or_free_carriers,_as_a_point_charge_in_the_film's_calculated_static_permittivity_eV": -0.24, "mean_seconds_for_one_hole_on_16_vCPUs,_with_the_last_two_starting_from_r²SCAN's_orbitals": {"the start in PBEsol": 254, "r²SCAN": 281, "LAK": 306, "HSE06": 2546}, "run_times": ["r²SCAN ground state, with core levels and field gradients, in VASP, 2 runs (174 to 175 atoms): 496 to 543 s each on 16 vCPUs (Intel Xeon).", "single points with a core hole in r²SCAN, then LAK, then HSE06, in VASP, 3 runs (175 atoms): 2,669 to 3,993 s each on 16 vCPUs (AMD EPYC, Intel Xeon).", "LAK ground state, with core levels and field gradients, in VASP (175 atoms): 825 s on 16 vCPUs (Intel Xeon).", "HSE06 ground state, with core levels and field gradients, in VASP (175 atoms): 3,391 s on 16 vCPUs (AMD EPYC)."]}